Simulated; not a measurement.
{"formula": "CaMg2Ni", "space_group": "Cmcm", "property": "relaxed structure and formation energy", "method": {"name": "r²SCAN", "program": "dft", "known_error": "On alloys and other crystals with few anions or none in our tests, it missed measured formation enthalpies by 0.05 eV per atom and volumes by 1.5% on average. Its competing phases and elements may have used any of our builds. Put on one zero, their energies agreed within 0.13 meV per atom in nine of ten, but about one magnetic run in fifty ended in another state."}, "notes": ["A learned potential took the relaxation's first steps, and DFT finished it. No distortion of lower symmetry was looked for, except any that an order of spins or orbitals brings, so the crystal may be unstable against one.", "The hull is built from a list of measured and predicted phases of these elements, in the same method. Most of those were relaxed by a learned potential and then loosely by DFT, which in a few left the potential's cell as it was.", "In our tests the cohesive energies of 22 transition metals missed by 0.4 eV per atom on average, and a compound carries its elements' errors in proportion.", "The states at the Fermi level are averaged over about 0.1 eV.", "The formation energy is relative to fcc Ca, hcp Mg and ferromagnetic fcc Ni.", "Our list of phases has no other structure of this formula, so none was compared."], "structure": {"cell": {"a": 4.148, "b": 10.489, "c": 8.027}, "sites": [["Ca", "4c", 0, 0.056, 0.25], ["Mg", "8f", 0, 0.3403, 0.0599], ["Ni", "4c", 0, 0.7669, 0.25]], "relaxed_in": "r²SCAN", "before_relaxation": {"source": "a calculated one from the Alexandria database", "space_group": "Cmcm", "cell": {"a": 4.177, "b": 10.567, "c": 7.998}, "sites": [["Ca", "4c", 0, 0.0563, 0.25], ["Mg", "8f", 0, 0.3422, 0.0591], ["Ni", "4c", 0, 0.7674, 0.25]]}}, "values": {"formation_energy_eV_per_atom": -0.098, "energy_above_hull_meV_per_atom": 43, "cohesive_energy_eV_per_atom": 2.64, "band_gap_eV": 0.0, "states_at_fermi_level_per_eV_per_atom": 0.64, "unenhanced_sommerfeld_coefficient_mJ_per_K2_per_mol_of_atoms": 1.51, "density_g_per_cm3": 2.8, "volume_Å3_per_atom": 21.83, "magnetic_order": "none", "dimensions_of_bonding": 3, "is_polar": false, "nearest_neighbours_Å": {"Mg–Ni": 2.69, "Ca–Ni": 3.03}, "neighbours": {"Ca": "3 Ni at 3.03 Å and 10 Mg (2 at 3.35, 4 at 3.42 and 4 at 3.43 Å)", "Mg": "3 Ni (2 at 2.69 and 1 at 2.73 Å), 4 Mg (2 at 2.97, 1 at 3.05 and 1 at 3.49 Å) and 5 Ca (1 at 3.35, 2 at 3.42 and 2 at 3.43 Å)", "Ni": "6 Mg (4 at 2.69 and 2 at 2.73 Å) and 3 Ca at 3.03 Å"}, "lowest_mixture_of_other_formulas": [{"formula": "CaMg2", "space_group": "P6_3/mmc", "share_of_atoms": 0.6, "formation_energy_eV_per_atom": -0.131, "structure_is_from": "the Materials Project"}, {"formula": "MgNi2", "space_group": "P6_3/mmc", "share_of_atoms": 0.3, "formation_energy_eV_per_atom": -0.167, "structure_is_from": "the Materials Project"}, {"formula": "CaNi", "space_group": "R-3m", "share_of_atoms": 0.1, "formation_energy_eV_per_atom": -0.114, "structure_is_from": "Alexandria"}], "energy_above_that_mixture_meV_per_atom": 43}, "notes_on_the_results": {"notes": ["No lower state came from starting with parallel or opposed spins."]}, "run_times": {"relaxation_and_ground_state": ["The learned potential PET-OMat, first guess at the structure, which DFT may not use (8 atoms): 13 s on 4 vCPUs (AMD EPYC).", "r²SCAN single point, 8 runs (8 atoms): from 11 s (240 k-points, light settings) to 29 s (240 k-points, spin-polarised, light settings) on 4 vCPUs (AMD EPYC), summing to 2.4 min.", "r²SCAN single point, 4 runs (16 atoms, spin-polarised, light settings): from 10 s (120 k-points) to 15 s (150 k-points) on 16 vCPUs (AMD EPYC), summing to 50 s.", "r²SCAN relaxation, 2 runs (8 atoms): 8 s (240 k-points, 5 steps) and 12 s (540 k-points, 4 steps) on 16 vCPUs (AMD EPYC).", "r²SCAN single point with band energies (8 atoms, 240 k-points, bands at 242 k-points): 8 s on 16 vCPUs (AMD EPYC).", "Together these used 31 vCPU-minutes."]}}